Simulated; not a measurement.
{"formula": "Y2Ru3Ga", "space_group": "P6_3/mmc", "property": "electric field gradients and quadrupole couplings", "method": {"name": "r²SCAN", "program": "dft", "known_error": "In our tests on 74 crystals, none a known magnet or with a U, 83 quadrupole couplings lay typically 10% from the measured ones, but small ones can be far off, and in four salts with nearly degenerate d orbitals Fe's Mössbauer splittings were mostly 1.6 to 3 times too large."}, "notes": ["The gradients are for atoms at rest. Vzz is the tensor's principal value of largest size. A coupling is the size of eQVzz/h, for the isotope's tabulated quadrupole moment Q (Stone, IAEA, INDC(NDS)-0833, 2021).", "The gradients are those of the magnetic state, whose order, uneven filling of the orbitals or slight distortion can give a site a gradient or an asymmetry that the structure's symmetry forbids. Where it makes a site's atoms differ, the largest is given. An NQR line leaves out the hyperfine field of that order, which would split it.", "The remaining notes are on the crystal's structure and ground state.", "r²SCAN can give a metal moments that are too large, or that the real one lacks, and can choose the wrong order."], "caution": "Some of these results are doubtful; see the notes after them.", "values": {"sites": {"Y": {"Vzz_1e21_V_per_m2": -0.95, "asymmetry": 0.0}, "Ru": {"Vzz_1e21_V_per_m2": -6.0, "asymmetry": 0.7, "isotope": "101Ru", "quadrupole_coupling_size_MHz": 66.7, "highest_NQR_line_MHz": 18.5}, "Ga": {"Vzz_1e21_V_per_m2": -5.35, "asymmetry": 0.0, "Vzz_axis": "along c", "isotope": "69Ga", "quadrupole_coupling_size_MHz": 22.1, "highest_NQR_line_MHz": 11.1}}}, "structure": {"cell": {"a": 5.398, "c": 8.558}, "sites": [["Y", "4f", "1/3", "2/3", 0.0672], ["Ru", "6h", 0.829, 0.658, 0.25], ["Ga", "2a", 0, 0, 0]], "relaxed_in": "r²SCAN", "starting_structure": "a calculated one from the Open Quantum Materials Database"}, "ground_state": {"method": "r²SCAN", "program": "dft", "energy_above_hull_meV_per_atom": 11, "magnetic_order": "ferromagnetic"}, "notes_on_the_results": {"notes": ["By Löwdin's projections, Ga's p orbital along the axis of Vzz holds 0.84 electrons, and the two across it 0.79 each on average. These counts move charge from anions to cations, so they compare only between sites with like neighbours, and to about 0.03 electron. In our tests an imbalance of under 0.2 electron followed the gradient poorly.", "At Y and Ru, a coarser mesh of k-points may change the gradient by up to a quarter, or by 0.04 × 10²¹ V/m² where it is small.", "The remaining notes are on the crystal's structure and ground state.", "The ground state leaves out spin–orbit coupling, which is strong on Ru, and can change or remove the moments, and with them the order and any gap."]}, "run_times": {"this_property": ["r²SCAN single point with electric field gradients, 2 runs (12 atoms, spin-polarised): 20 s (1,152 k-points) and 28 s (486 k-points) on 16 vCPUs.", "r²SCAN single point (12 atoms, 486 k-points, spin-polarised): 47 s on 16 vCPUs (Intel Xeon).", "Together these used 25 vCPU-minutes."]}}